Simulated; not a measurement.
{"material": "amorphous P₀.₉Sc₀.₁O₂.₄ on 4H-SiC", "family": "amorphous insulators on GaN and silicon carbide", "design": {"channel": "4H-SiC", "host": "P", "guest": "Sc", "share": 0.1, "nitrogen": 0}, "what": "one periodic stack of amorphous P₀.₉Sc₀.₁O₂.₄ and 4H-SiC(0001), with two interfaces", "formula": "Sc3C120H24O84P27Si120", "method": "Quenched from the melt with the learned potential PET-MAD, and partly relaxed in r²SCAN with the channel's inner planes held. The barriers use this stack's line-up, HSE06 edges for the channel, and dielectric-dependent PBE0 edges for the vibrating glass. The channel is two mirrored halves, whose backs are capped with hydrogen and face each other across a gap.", "check_against_measurements": {"summary": "Barriers for holes were compared with 18 photoemission values from three groups, mostly of simple oxides on GaN. A change of insulator within one group's values was 0.63 eV off, against 1.03 eV for predicting no change, but among the metal oxides alone it was hardly better than predicting no change. Barriers for electrons failed the same check (1.6 eV off, no better than no change), and oxynitrides, the interface's own dipole and the other properties are unchecked.", "properties": {"barrier for holes": {"bar": "missed, with an error in a change of 0.63 eV, where 0.5 was allowed and predicting no change gives 1.03", "least_change_taken_as_resolved": "0.65 eV"}}, "failed": {"barrier for electrons": "an error in a change of 1.63 eV, against a bar of 0.50 and 1.60 for predicting no change"}}, "known_limit": "Against 12 measured cases on GaN and SiC, ten of this method's conduction edges were within about 0.8 eV, as often high as low. MgO's was about 3 eV too low, and that of an oxide of Al and Ti 1.5 eV too high. So a change in the barrier for electrons between insulators was no better than predicting none.", "caveats": ["By our own rule, a cell is partly crystallised if its cations' strongest Bragg peak is over half a perfect crystal's. Glassy ones have 0.15 to 0.4 of it, and some lie between.", "The hybrid's gaps of these glasses can miss those of real films by about 2 eV either way. Silica's is 9.9 eV against a measured 8.9 (Afanas'ev and Stesmans, 2000), and MgO's barriers on GaN are 2.3 eV for holes and 0.1 for electrons, against a measured 1.2 and 2.8 (Supardan and colleagues, 2019)."], "quench_ps": 13.8, "partly_crystallised": false, "strongest_bragg_peak_of_the_cations": 0.29, "barriers_ev": {"electrons": 4.481, "holes": 1.499}, "r2scan_gap_at_one_k_point_ev": 1.712, "largest_force_left_ev_angstrom": 0.161, "structure_from_learned_potential": {"lattice_angstrom": [[9.228, 5.328, 0.0], [-9.228, 5.328, 0.0], [0.0, 0.0, 47.555]], "sites_fractional": [["Si", 0.0033, 0.5036, 0.5749], ["Si", 0.1637, 0.8302, 0.5739], ["Si", 0.002, 0.0042, 0.5761], ["Si", 0.1642, 0.3272, 0.5778], ["Si", 0.3277, 0.6671, 0.5753], ["Si", 0.3439, 0.1732, 0.575], ["Si", 0.505, 0.5111, 0.5747], ["Si", 0.6684, 0.8354, 0.5751], ["Si", 0.4952, 0.9978, 0.5762], ["Si", 0.6663, 0.3396, 0.5749], ["Si", 0.8283, 0.6699, 0.5757], ["Si", 0.83, 0.1757, 0.5802], ["C", 0.1659, 0.6673, 0.5604], ["C", 0.3315, 0.0003, 0.5628], ["C", 0.1712, 0.1677, 0.5634], ["C", 0.3298, 0.4987, 0.5646], ["C", 0.4988, 0.8333, 0.5635], ["C", 0.5025, 0.3418, 0.5617], ["C", 0.668, 0.6718, 0.5605], ["C", 0.8346, 0.0075, 0.5647], ["C", 0.6622, 0.1679, 0.5641], ["C", 0.8352, 0.5039, 0.5634], ["C", 0.9979, 0.8354, 0.5635], ["C", 0.0007, 0.3338, 0.5643], ["Si", 0.1665, 0.6664, 0.522], ["Si", 0.3332, 0.0001, 0.523], ["Si", 0.1675, 0.167, 0.5233], ["Si", 0.3319, 0.4992, 0.5237], ["Si", 0.4997, 0.8333, 0.5233], ["Si", 0.5004, 0.335, 0.5226], ["Si", 0.667, 0.6674, 0.5221], ["Si", 0.8336, 0.002, 0.524], ["Si", 0.6661, 0.1665, 0.5238], ["Si", 0.8336, 0.5008, 0.5232], ["Si", 0.9991, 0.8337, 0.5232], ["Si", 0.0001, 0.3329, 0.5239], ["C", 0.1667, 0.5, 0.5102], ["C", 0.3333, 0.8333, 0.5102], ["C", 0.1667, 1.0, 0.5102], ["C", 0.3333, 0.3333, 0.5102], ["C", 0.5, 0.6667, 0.5102], ["C", 0.5, 0.1667, 0.5102], ["C", 0.6667, 0.5, 0.5102], ["C", 0.8333, 0.8333, 0.5102], ["C", 0.6667, 1.0, 0.5102], ["C", 0.8333, 0.3333, 0.5102], ["C", 0.0, 0.6667, 0.5102], ["C", 0.0, 0.1667, 0.5102], ["Si", 0.1667, 0.5, 0.4704], ["Si", 0.3333, 0.8333, 0.4704], ["Si", 0.1667, 1.0, 0.4704], ["Si", 0.3333, 0.3333, 0.4704], ["Si", 0.5, 0.6667, 0.4704], ["Si", 0.5, 0.1667, 0.4704], ["Si", 0.6667, 0.5, 0.4704], ["Si", 0.8333, 0.8333, 0.4704], ["Si", 0.6667, 1.0, 0.4704], ["Si", 0.8333, 0.3333, 0.4704], ["Si", 0.0, 0.6667, 0.4704], ["Si", 0.0, 0.1667, 0.4704], ["C", 0.1667, 0.6667, 0.4571], ["C", 0.3333, 0.0, 0.4571], ["C", 0.1667, 0.1667, 0.4571], ["C", 0.3333, 0.5, 0.4571], ["C", 0.5, 0.8333, 0.4571], ["C", 0.5, 0.3333, 0.4571], ["C", 0.6667, 0.6667, 0.4571], ["C", 0.8333, 0.0, 0.4571], ["C", 0.6667, 0.1667, 0.4571], ["C", 0.8333, 0.5, 0.4571], ["C", 0.0, 0.8333, 0.4571], ["C", 0.0, 0.3333, 0.4571], ["Si", 0.1667, 0.6667, 0.4174], ["Si", 0.3333, 0.0, 0.4174], ["Si", 0.1667, 0.1667, 0.4174], ["Si", 0.3333, 0.5, 0.4174], ["Si", 0.5, 0.8333, 0.4174], ["Si", 0.5, 0.3333, 0.4174], ["Si", 0.6667, 0.6667, 0.4174], ["Si", 0.8333, 0.0, 0.4174], ["Si", 0.6667, 0.1667, 0.4174], ["Si", 0.8333, 0.5, 0.4174], ["Si", 0.0, 0.8333, 0.4174], ["Si", 0.0, 0.3333, 0.4174], ["C", 1.0, 0.5, 0.4043], ["C", 0.1667, 0.8333, 0.4043], ["C", 0.0, 0.0, 0.4043], ["C", 0.1667, 0.3333, 0.4043], ["C", 0.3333, 0.6667, 0.4043], ["C", 0.3333, 0.1667, 0.4043], ["C", 0.5, 0.5, 0.4043], ["C", 0.6667, 0.8333, 0.4043], ["C", 0.5, 1.0, 0.4043], ["C", 0.6667, 0.3333, 0.4043], ["C", 0.8333, 0.6667, 0.4043], ["C", 0.8333, 0.1667, 0.4043], ["Si", 1.0, 0.5, 0.3645], ["Si", 0.1667, 0.8333, 0.3645], ["Si", 0.0, 0.0, 0.3645], ["Si", 0.1667, 0.3333, 0.3645], ["Si", 0.3333, 0.6667, 0.3645], ["Si", 0.3333, 0.1667, 0.3645], ["Si", 0.5, 0.5, 0.3645], ["Si", 0.6667, 0.8333, 0.3645], ["Si", 0.5, 1.0, 0.3645], ["Si", 0.6667, 0.3333, 0.3645], ["Si", 0.8333, 0.6667, 0.3645], ["Si", 0.8333, 0.1667, 0.3645], ["C", 0.1667, 0.6667, 0.3512], ["C", 0.3333, 0.0, 0.3512], ["C", 0.1667, 0.1667, 0.3512], ["C", 0.3333, 0.5, 0.3512], ["C", 0.5, 0.8333, 0.3512], ["C", 0.5, 0.3333, 0.3512], ["C", 0.6667, 0.6667, 0.3512], ["C", 0.8333, 0.0, 0.3512], ["C", 0.6667, 0.1667, 0.3512], ["C", 0.8333, 0.5, 0.3512], ["C", 0.0, 0.8333, 0.3512], ["C", 0.0, 0.3333, 0.3512], ["H", 0.1667, 0.6667, 0.3287], ["H", 0.3333, 0.0, 0.3287], ["H", 0.1667, 0.1667, 0.3287], ["H", 0.3333, 0.5, 0.3287], ["H", 0.5, 0.8333, 0.3287], ["H", 0.5, 0.3333, 0.3287], ["H", 0.6667, 0.6667, 0.3287], ["H", 0.8333, 0.0, 0.3287], ["H", 0.6667, 0.1667, 0.3287], ["H", 0.8333, 0.5, 0.3287], ["H", 0.0, 0.8333, 0.3287], ["H", 0.0, 0.3333, 0.3287], ["Si", 0.0019, 0.4993, 0.0019], ["Si", 0.1697, 0.8301, 0.9994], ["Si", 0.0052, 0.003, 0.9993], ["Si", 0.1653, 0.3358, 0.0024], ["Si", 0.3353, 0.6663, 0.9991], ["Si", 0.3288, 0.1604, 1.0], ["Si", 0.5035, 0.4976, 0.9997], ["Si", 0.6666, 0.8336, 0.9996], ["Si", 0.4982, 0.0011, 0.9997], ["Si", 0.6672, 0.3338, 0.0009], ["Si", 0.8313, 0.6628, 0.9998], ["Si", 0.837, 0.1712, 0.001], ["C", 0.168, 0.664, 0.0138], ["C", 0.3318, 0.9992, 0.014], ["C", 0.167, 0.1678, 0.0134], ["C", 0.3372, 0.4995, 0.0125], ["C", 0.5022, 0.8343, 0.013], ["C", 0.4973, 0.3289, 0.0129], ["C", 0.6669, 0.6671, 0.0129], ["C", 0.8356, 0.0009, 0.0116], ["C", 0.6686, 0.1679, 0.0127], ["C", 0.8345, 0.5001, 0.0138], ["C", 0.9993, 0.8323, 0.0115], ["C", 0.9999, 0.3335, 0.0156], ["Si", 0.1672, 0.6665, 0.0531], ["Si", 0.3331, 0.9999, 0.053], ["Si", 0.1668, 0.1665, 0.0532], ["Si", 0.3345, 0.5003, 0.0528], ["Si", 0.5003, 0.8334, 0.0527], ["Si", 0.4989, 0.332, 0.0529], ["Si", 0.6664, 0.6669, 0.0529], ["Si", 0.8337, 1.0, 0.0526], ["Si", 0.6669, 0.167, 0.0529], ["Si", 0.8338, 0.5003, 0.0533], ["Si", 0.9998, 0.8331, 0.0523], ["Si", 0.9998, 0.3335, 0.0542], ["C", 0.1667, 0.5, 0.0661], ["C", 0.3333, 0.8333, 0.0661], ["C", 0.1667, 1.0, 0.0661], ["C", 0.3333, 0.3333, 0.0661], ["C", 0.5, 0.6667, 0.0661], ["C", 0.5, 0.1667, 0.0661], ["C", 0.6667, 0.5, 0.0661], ["C", 0.8333, 0.8333, 0.0661], ["C", 0.6667, 1.0, 0.0661], ["C", 0.8333, 0.3333, 0.0661], ["C", 0.0, 0.6667, 0.0661], ["C", 0.0, 0.1667, 0.0661], ["Si", 0.1667, 0.5, 0.1059], ["Si", 0.3333, 0.8333, 0.1059], ["Si", 0.1667, 1.0, 0.1059], ["Si", 0.3333, 0.3333, 0.1059], ["Si", 0.5, 0.6667, 0.1059], ["Si", 0.5, 0.1667, 0.1059], ["Si", 0.6667, 0.5, 0.1059], ["Si", 0.8333, 0.8333, 0.1059], ["Si", 0.6667, 1.0, 0.1059], ["Si", 0.8333, 0.3333, 0.1059], ["Si", 0.0, 0.6667, 0.1059], ["Si", 0.0, 0.1667, 0.1059], ["C", 0.1667, 0.6667, 0.1192], ["C", 0.3333, 0.0, 0.1192], ["C", 0.1667, 0.1667, 0.1192], ["C", 0.3333, 0.5, 0.1192], ["C", 0.5, 0.8333, 0.1192], ["C", 0.5, 0.3333, 0.1192], ["C", 0.6667, 0.6667, 0.1192], ["C", 0.8333, 0.0, 0.1192], ["C", 0.6667, 0.1667, 0.1192], ["C", 0.8333, 0.5, 0.1192], ["C", 0.0, 0.8333, 0.1192], ["C", 0.0, 0.3333, 0.1192], ["Si", 0.1667, 0.6667, 0.1588], ["Si", 0.3333, 0.0, 0.1588], ["Si", 0.1667, 0.1667, 0.1588], ["Si", 0.3333, 0.5, 0.1588], ["Si", 0.5, 0.8333, 0.1588], ["Si", 0.5, 0.3333, 0.1588], ["Si", 0.6667, 0.6667, 0.1588], ["Si", 0.8333, 0.0, 0.1588], ["Si", 0.6667, 0.1667, 0.1588], ["Si", 0.8333, 0.5, 0.1588], ["Si", 0.0, 0.8333, 0.1588], ["Si", 0.0, 0.3333, 0.1588], ["C", 1.0, 0.5, 0.172], ["C", 0.1667, 0.8333, 0.172], ["C", 0.0, 0.0, 0.172], ["C", 0.1667, 0.3333, 0.172], ["C", 0.3333, 0.6667, 0.172], ["C", 0.3333, 0.1667, 0.172], ["C", 0.5, 0.5, 0.172], ["C", 0.6667, 0.8333, 0.172], ["C", 0.5, 1.0, 0.172], ["C", 0.6667, 0.3333, 0.172], ["C", 0.8333, 0.6667, 0.172], ["C", 0.8333, 0.1667, 0.172], ["Si", 1.0, 0.5, 0.2118], ["Si", 0.1667, 0.8333, 0.2118], ["Si", 0.0, 0.0, 0.2118], ["Si", 0.1667, 0.3333, 0.2118], ["Si", 0.3333, 0.6667, 0.2118], ["Si", 0.3333, 0.1667, 0.2118], ["Si", 0.5, 0.5, 0.2118], ["Si", 0.6667, 0.8333, 0.2118], ["Si", 0.5, 1.0, 0.2118], ["Si", 0.6667, 0.3333, 0.2118], ["Si", 0.8333, 0.6667, 0.2118], ["Si", 0.8333, 0.1667, 0.2118], ["C", 0.1667, 0.6667, 0.225], ["C", 0.3333, 0.0, 0.225], ["C", 0.1667, 0.1667, 0.225], ["C", 0.3333, 0.5, 0.225], ["C", 0.5, 0.8333, 0.225], ["C", 0.5, 0.3333, 0.225], ["C", 0.6667, 0.6667, 0.225], ["C", 0.8333, 0.0, 0.225], ["C", 0.6667, 0.1667, 0.225], ["C", 0.8333, 0.5, 0.225], ["C", 0.0, 0.8333, 0.225], ["C", 0.0, 0.3333, 0.225], ["H", 0.1667, 0.6667, 0.2475], ["H", 0.3333, 0.0, 0.2475], ["H", 0.1667, 0.1667, 0.2475], ["H", 0.3333, 0.5, 0.2475], ["H", 0.5, 0.8333, 0.2475], ["H", 0.5, 0.3333, 0.2475], ["H", 0.6667, 0.6667, 0.2475], ["H", 0.8333, 0.0, 0.2475], ["H", 0.6667, 0.1667, 0.2475], ["H", 0.8333, 0.5, 0.2475], ["H", 0.0, 0.8333, 0.2475], ["H", 0.0, 0.3333, 0.2475], ["O", 0.0418, 0.3802, 0.6778], ["O", 0.4894, 0.5338, 0.7424], ["P", 0.2059, 0.0148, 0.6661], ["O", 0.8035, 0.6305, 0.9654], ["O", 0.1212, 0.0577, 0.8236], ["P", 0.6694, 0.2726, 0.7114], ["O", 0.3013, 0.1462, 0.9647], ["P", 0.4951, 0.6555, 0.8106], ["O", 0.0539, 0.2476, 0.8251], ["O", 0.948, 0.4027, 0.8174], ["O", 0.8398, 0.4455, 0.665], ["O", 0.1598, 0.6783, 0.6528], ["O", 0.7308, 0.6612, 0.7713], ["O", 0.8258, 0.2029, 0.613], ["P", 0.1331, 0.5118, 0.6966], ["O", 0.9974, 0.4721, 0.9669], ["O", 0.6701, 0.8157, 0.6092], ["O", 0.4956, 0.3705, 0.6493], ["O", 0.6647, 0.6823, 0.6544], ["O", 0.7108, 0.8426, 0.8656], ["P", 0.7559, 0.8172, 0.7815], ["O", 0.0077, 0.0943, 0.8697], ["P", 0.3308, 0.6141, 0.8591], ["O", 0.4577, 0.6016, 0.8419], ["O", 0.294, 0.516, 0.8846], ["O", 0.3771, 0.2124, 0.739], ["P", 0.9434, 0.3585, 0.7846], ["O", 0.2039, 0.1442, 0.6484], ["P", 0.6588, 0.8488, 0.9326], ["P", 0.881, 0.5459, 0.6909], ["O", 0.1868, 0.2157, 0.9264], ["Sc", 0.1404, 0.3089, 0.8932], ["O", 0.6723, 0.4819, 0.9211], ["O", 0.9326, 0.8102, 0.8403], ["O", 0.8014, 0.6751, 0.6096], ["P", 0.3831, 0.2512, 0.7064], ["O", 0.6037, 0.1981, 0.7405], ["O", 0.0258, 0.5274, 0.6093], ["O", 0.2516, 0.2783, 0.8571], ["O", 0.4428, 0.1356, 0.7851], ["O", 0.0305, 0.0264, 0.9642], ["P", 0.0305, 0.8922, 0.8135], ["P", 0.2408, 0.9506, 0.9], ["O", 0.6568, 0.3615, 0.6091], ["O", 0.4911, 0.0045, 0.9666], ["O", 0.5455, 0.8823, 0.9251], ["Sc", 0.8571, 0.2654, 0.6576], ["O", 0.2963, 0.6654, 0.6094], ["P", 0.0039, 0.3396, 0.9542], ["P", 0.1233, 0.5328, 0.7552], ["O", 0.3402, 0.6671, 0.9657], ["O", 0.9596, 0.4926, 0.7669], ["P", 0.4655, 0.0012, 0.6427], ["O", 0.0193, 0.0183, 0.6109], ["P", 0.9819, 0.763, 0.868], ["O", 0.5483, 0.3039, 0.6992], ["O", 0.2384, 0.8146, 0.909], ["O", 0.3082, 0.9793, 0.6475], ["O", 0.9656, 0.1413, 0.651], ["P", 0.1595, 0.6674, 0.6228], ["P", 0.5693, 0.5292, 0.7665], ["P", 0.0491, 0.3831, 0.8385], ["O", 0.0128, 0.3406, 0.9235], ["P", 0.0779, 0.1494, 0.6321], ["O", 0.7978, 0.4231, 0.7175], ["O", 0.9169, 0.8982, 0.7931], ["O", 0.3891, 0.1897, 0.6088], ["O", 0.1812, 0.8245, 0.9665], ["O", 0.6658, 0.7709, 0.8103], ["O", 0.6418, 0.7132, 0.9149], ["O", 0.155, 0.2906, 0.6128], ["O", 0.706, 0.1841, 0.6927], ["O", 0.5979, 0.3958, 0.7669], ["P", 0.1104, 0.1624, 0.8454], ["O", 0.1386, 0.9651, 0.9251], ["O", 0.4068, 0.7036, 0.7966], ["O", 0.8664, 0.1999, 0.9662], ["O", 0.1549, 0.7988, 0.6078], ["O", 0.1309, 0.9052, 0.8738], ["O", 0.8104, 0.949, 0.9164], ["O", 0.2872, 0.604, 0.6926], ["O", 0.0419, 0.5965, 0.6998], ["O", 0.9992, 0.3487, 0.868], ["O", 0.47, 0.9745, 0.6103], ["O", 0.1166, 0.8351, 0.802], ["O", 0.1986, 0.5212, 0.8359], ["O", 0.5146, 0.9259, 0.6606], ["P", 0.6661, 0.679, 0.6243], ["P", 0.5227, 0.2857, 0.6292], ["O", 0.0936, 0.438, 0.728], ["O", 0.8797, 0.7734, 0.8919], ["O", 0.669, 0.3569, 0.9666], ["O", 0.1392, 0.3417, 0.9681], ["O", 0.2304, 0.6839, 0.7544], ["P", 0.7631, 0.8217, 0.8921], ["P", 0.6688, 0.4899, 0.9514], ["P", 0.1679, 0.0934, 0.9444], ["O", 0.8286, 0.2136, 0.7784], ["O", 0.8378, 0.6537, 0.6939], ["O", 0.7281, 0.8984, 0.7608], ["O", 0.3717, 0.0892, 0.896], ["O", 0.3184, 0.336, 0.6984], ["O", 0.0632, 0.8942, 0.671], ["P", 0.4986, 0.2263, 0.7607], ["O", 0.3062, 0.0925, 0.6922], ["O", 0.1123, 0.4116, 0.7779], ["O", 0.561, 0.1739, 0.6441], ["Sc", 0.3481, 0.8316, 0.9442], ["O", 0.529, 0.547, 0.6085], ["O", 0.5324, 0.494, 0.9652], ["O", 0.498, 0.5179, 0.7966], ["O", 0.3607, 0.7618, 0.8614], ["O", 0.9755, 0.6247, 0.867], ["O", 0.685, 0.8366, 0.9641]]}, "structure_after_r2scan": {"lattice_angstrom": [[9.228, 5.328, 0.0], [-9.228, 5.328, 0.0], [0.0, 0.0, 47.555]], "sites_fractional": [["Si", 0.0026, 0.5017, 0.5754], ["Si", 0.1635, 0.8283, 0.5746], ["Si", 0.0012, 0.002, 0.5759], ["Si", 0.1635, 0.325, 0.578], ["Si", 0.3279, 0.6652, 0.5754], ["Si", 0.3437, 0.1715, 0.5753], ["Si", 0.5037, 0.5085, 0.5748], ["Si", 0.6674, 0.8335, 0.5751], ["Si", 0.4946, 0.9957, 0.5763], ["Si", 0.6659, 0.3379, 0.5751], ["Si", 0.8274, 0.6682, 0.5762], ["Si", 0.8294, 0.1729, 0.5796], ["C", 0.1654, 0.6658, 0.5607], ["C", 0.3308, 0.9986, 0.563], ["C", 0.171, 0.1661, 0.5634], ["C", 0.3291, 0.4966, 0.5646], ["C", 0.4985, 0.8319, 0.5633], ["C", 0.5019, 0.34, 0.5618], ["C", 0.6672, 0.6698, 0.5606], ["C", 0.8339, 0.0051, 0.5644], ["C", 0.6615, 0.1662, 0.5641], ["C", 0.835, 0.5028, 0.5637], ["C", 0.9977, 0.8334, 0.5637], ["C", 0.0006, 0.3326, 0.5643], ["Si", 0.1664, 0.6662, 0.5223], ["Si", 0.3328, 0.9997, 0.5232], ["Si", 0.1677, 0.1668, 0.5235], ["Si", 0.3317, 0.4987, 0.5238], ["Si", 0.4996, 0.833, 0.5234], ["Si", 0.5002, 0.3347, 0.5228], ["Si", 0.667, 0.6671, 0.5223], ["Si", 0.8334, 0.0014, 0.5241], ["Si", 0.6657, 0.1661, 0.5239], ["Si", 0.8337, 0.5007, 0.5235], ["Si", 0.9991, 0.8332, 0.5235], ["Si", 0.0003, 0.3329, 0.5241], ["C", 0.1667, 0.5, 0.5102], ["C", 0.3333, 0.8333, 0.5102], ["C", 0.1667, 1.0, 0.5102], ["C", 0.3333, 0.3333, 0.5102], ["C", 0.5, 0.6667, 0.5102], ["C", 0.5, 0.1667, 0.5102], ["C", 0.6667, 0.5, 0.5102], ["C", 0.8333, 0.8333, 0.5102], ["C", 0.6667, 1.0, 0.5102], ["C", 0.8333, 0.3333, 0.5102], ["C", 0.0, 0.6667, 0.5102], ["C", 0.0, 0.1667, 0.5102], ["Si", 0.1667, 0.5, 0.4704], ["Si", 0.3333, 0.8333, 0.4704], ["Si", 0.1667, 1.0, 0.4704], ["Si", 0.3333, 0.3333, 0.4704], ["Si", 0.5, 0.6667, 0.4704], ["Si", 0.5, 0.1667, 0.4704], ["Si", 0.6667, 0.5, 0.4704], ["Si", 0.8333, 0.8333, 0.4704], ["Si", 0.6667, 1.0, 0.4704], ["Si", 0.8333, 0.3333, 0.4704], ["Si", 0.0, 0.6667, 0.4704], ["Si", 0.0, 0.1667, 0.4704], ["C", 0.1667, 0.6667, 0.4571], ["C", 0.3333, 0.0, 0.4571], ["C", 0.1667, 0.1667, 0.4571], ["C", 0.3333, 0.5, 0.4571], ["C", 0.5, 0.8333, 0.4571], ["C", 0.5, 0.3333, 0.4571], ["C", 0.6667, 0.6667, 0.4571], ["C", 0.8333, 0.0, 0.4571], ["C", 0.6667, 0.1667, 0.4571], ["C", 0.8333, 0.5, 0.4571], ["C", 0.0, 0.8333, 0.4571], ["C", 0.0, 0.3333, 0.4571], ["Si", 0.1667, 0.6667, 0.4174], ["Si", 0.3333, 0.0, 0.4174], ["Si", 0.1667, 0.1667, 0.4174], ["Si", 0.3333, 0.5, 0.4174], ["Si", 0.5, 0.8333, 0.4174], ["Si", 0.5, 0.3333, 0.4174], ["Si", 0.6667, 0.6667, 0.4174], ["Si", 0.8333, 0.0, 0.4174], ["Si", 0.6667, 0.1667, 0.4174], ["Si", 0.8333, 0.5, 0.4174], ["Si", 0.0, 0.8333, 0.4174], ["Si", 0.0, 0.3333, 0.4174], ["C", 1.0, 0.5, 0.4043], ["C", 0.1667, 0.8333, 0.4043], ["C", 0.0, 0.0, 0.4043], ["C", 0.1667, 0.3333, 0.4043], ["C", 0.3333, 0.6667, 0.4043], ["C", 0.3333, 0.1667, 0.4043], ["C", 0.5, 0.5, 0.4043], ["C", 0.6667, 0.8333, 0.4043], ["C", 0.5, 1.0, 0.4043], ["C", 0.6667, 0.3333, 0.4043], ["C", 0.8333, 0.6667, 0.4043], ["C", 0.8333, 0.1667, 0.4043], ["Si", 1.0, 0.5, 0.3645], ["Si", 0.1667, 0.8333, 0.3645], ["Si", 0.0, 0.0, 0.3645], ["Si", 0.1667, 0.3333, 0.3645], ["Si", 0.3333, 0.6667, 0.3645], ["Si", 0.3333, 0.1667, 0.3645], ["Si", 0.5, 0.5, 0.3645], ["Si", 0.6667, 0.8333, 0.3645], ["Si", 0.5, 1.0, 0.3645], ["Si", 0.6667, 0.3333, 0.3645], ["Si", 0.8333, 0.6667, 0.3645], ["Si", 0.8333, 0.1667, 0.3645], ["C", 0.1667, 0.6667, 0.3512], ["C", 0.3333, 0.0, 0.3512], ["C", 0.1667, 0.1667, 0.3512], ["C", 0.3333, 0.5, 0.3512], ["C", 0.5, 0.8333, 0.3512], ["C", 0.5, 0.3333, 0.3512], ["C", 0.6667, 0.6667, 0.3512], ["C", 0.8333, 0.0, 0.3512], ["C", 0.6667, 0.1667, 0.3512], ["C", 0.8333, 0.5, 0.3512], ["C", 0.0, 0.8333, 0.3512], ["C", 0.0, 0.3333, 0.3512], ["H", 0.1667, 0.6667, 0.3287], ["H", 0.3333, 0.0, 0.3287], ["H", 0.1667, 0.1667, 0.3287], ["H", 0.3333, 0.5, 0.3287], ["H", 0.5, 0.8333, 0.3287], ["H", 0.5, 0.3333, 0.3287], ["H", 0.6667, 0.6667, 0.3287], ["H", 0.8333, 0.0, 0.3287], ["H", 0.6667, 0.1667, 0.3287], ["H", 0.8333, 0.5, 0.3287], ["H", 0.0, 0.8333, 0.3287], ["H", 0.0, 0.3333, 0.3287], ["Si", 0.0011, 0.4986, 0.002], ["Si", 0.1691, 0.8291, 0.9994], ["Si", 0.0049, 0.0017, 0.9994], ["Si", 0.1646, 0.3352, 0.0024], ["Si", 0.3351, 0.666, 0.9991], ["Si", 0.3289, 0.1613, 0.0003], ["Si", 0.503, 0.4973, 0.9998], ["Si", 0.6663, 0.833, 0.9997], ["Si", 0.4977, 0.0005, 0.9998], ["Si", 0.6665, 0.333, 0.001], ["Si", 0.8308, 0.6621, 0.9999], ["Si", 0.8362, 0.1702, 0.0011], ["C", 0.1674, 0.6635, 0.0138], ["C", 0.3312, 0.9991, 0.0139], ["C", 0.1663, 0.1676, 0.0135], ["C", 0.3366, 0.499, 0.0125], ["C", 0.502, 0.834, 0.013], ["C", 0.4972, 0.3289, 0.0132], ["C", 0.6667, 0.6669, 0.013], ["C", 0.8354, 0.0003, 0.0116], ["C", 0.668, 0.1672, 0.0127], ["C", 0.8342, 0.4995, 0.0138], ["C", 0.999, 0.8314, 0.0115], ["C", 0.9992, 0.3329, 0.0157], ["Si", 0.167, 0.6663, 0.0529], ["Si", 0.3329, 0.9997, 0.0529], ["Si", 0.1666, 0.1665, 0.0531], ["Si", 0.3345, 0.5002, 0.0527], ["Si", 0.5002, 0.8332, 0.0525], ["Si", 0.4988, 0.3318, 0.0529], ["Si", 0.6663, 0.6668, 0.0528], ["Si", 0.8337, 0.9999, 0.0525], ["Si", 0.6668, 0.1668, 0.0528], ["Si", 0.8339, 0.5002, 0.0532], ["Si", 0.9996, 0.8328, 0.0522], ["Si", 0.9996, 0.3334, 0.0541], ["C", 0.1667, 0.5, 0.0661], ["C", 0.3333, 0.8333, 0.0661], ["C", 0.1667, 1.0, 0.0661], ["C", 0.3333, 0.3333, 0.0661], ["C", 0.5, 0.6667, 0.0661], ["C", 0.5, 0.1667, 0.0661], ["C", 0.6667, 0.5, 0.0661], ["C", 0.8333, 0.8333, 0.0661], ["C", 0.6667, 1.0, 0.0661], ["C", 0.8333, 0.3333, 0.0661], ["C", 0.0, 0.6667, 0.0661], ["C", 0.0, 0.1667, 0.0661], ["Si", 0.1667, 0.5, 0.1059], ["Si", 0.3333, 0.8333, 0.1059], ["Si", 0.1667, 1.0, 0.1059], ["Si", 0.3333, 0.3333, 0.1059], ["Si", 0.5, 0.6667, 0.1059], ["Si", 0.5, 0.1667, 0.1059], ["Si", 0.6667, 0.5, 0.1059], ["Si", 0.8333, 0.8333, 0.1059], ["Si", 0.6667, 1.0, 0.1059], ["Si", 0.8333, 0.3333, 0.1059], ["Si", 0.0, 0.6667, 0.1059], ["Si", 0.0, 0.1667, 0.1059], ["C", 0.1667, 0.6667, 0.1192], ["C", 0.3333, 0.0, 0.1192], ["C", 0.1667, 0.1667, 0.1192], ["C", 0.3333, 0.5, 0.1192], ["C", 0.5, 0.8333, 0.1192], ["C", 0.5, 0.3333, 0.1192], ["C", 0.6667, 0.6667, 0.1192], ["C", 0.8333, 0.0, 0.1192], ["C", 0.6667, 0.1667, 0.1192], ["C", 0.8333, 0.5, 0.1192], ["C", 0.0, 0.8333, 0.1192], ["C", 0.0, 0.3333, 0.1192], ["Si", 0.1667, 0.6667, 0.1588], ["Si", 0.3333, 0.0, 0.1588], ["Si", 0.1667, 0.1667, 0.1588], ["Si", 0.3333, 0.5, 0.1588], ["Si", 0.5, 0.8333, 0.1588], ["Si", 0.5, 0.3333, 0.1588], ["Si", 0.6667, 0.6667, 0.1588], ["Si", 0.8333, 0.0, 0.1588], ["Si", 0.6667, 0.1667, 0.1588], ["Si", 0.8333, 0.5, 0.1588], ["Si", 0.0, 0.8333, 0.1588], ["Si", 0.0, 0.3333, 0.1588], ["C", 1.0, 0.5, 0.172], ["C", 0.1667, 0.8333, 0.172], ["C", 0.0, 0.0, 0.172], ["C", 0.1667, 0.3333, 0.172], ["C", 0.3333, 0.6667, 0.172], ["C", 0.3333, 0.1667, 0.172], ["C", 0.5, 0.5, 0.172], ["C", 0.6667, 0.8333, 0.172], ["C", 0.5, 1.0, 0.172], ["C", 0.6667, 0.3333, 0.172], ["C", 0.8333, 0.6667, 0.172], ["C", 0.8333, 0.1667, 0.172], ["Si", 1.0, 0.5, 0.2118], ["Si", 0.1667, 0.8333, 0.2118], ["Si", 0.0, 0.0, 0.2118], ["Si", 0.1667, 0.3333, 0.2118], ["Si", 0.3333, 0.6667, 0.2118], ["Si", 0.3333, 0.1667, 0.2118], ["Si", 0.5, 0.5, 0.2118], ["Si", 0.6667, 0.8333, 0.2118], ["Si", 0.5, 1.0, 0.2118], ["Si", 0.6667, 0.3333, 0.2118], ["Si", 0.8333, 0.6667, 0.2118], ["Si", 0.8333, 0.1667, 0.2118], ["C", 0.1667, 0.6667, 0.225], ["C", 0.3333, 0.0, 0.225], ["C", 0.1667, 0.1667, 0.225], ["C", 0.3333, 0.5, 0.225], ["C", 0.5, 0.8333, 0.225], ["C", 0.5, 0.3333, 0.225], ["C", 0.6667, 0.6667, 0.225], ["C", 0.8333, 0.0, 0.225], ["C", 0.6667, 0.1667, 0.225], ["C", 0.8333, 0.5, 0.225], ["C", 0.0, 0.8333, 0.225], ["C", 0.0, 0.3333, 0.225], ["H", 0.1667, 0.6667, 0.2475], ["H", 0.3333, 0.0, 0.2475], ["H", 0.1667, 0.1667, 0.2475], ["H", 0.3333, 0.5, 0.2475], ["H", 0.5, 0.8333, 0.2475], ["H", 0.5, 0.3333, 0.2475], ["H", 0.6667, 0.6667, 0.2475], ["H", 0.8333, 0.0, 0.2475], ["H", 0.6667, 0.1667, 0.2475], ["H", 0.8333, 0.5, 0.2475], ["H", 0.0, 0.8333, 0.2475], ["H", 0.0, 0.3333, 0.2475], ["O", 0.0361, 0.3786, 0.676], ["O", 0.4903, 0.4758, 0.7424], ["P", 0.1866, 0.9906, 0.6642], ["O", 0.8026, 0.6285, 0.9655], ["O", 0.0833, 0.0262, 0.8248], ["P", 0.6533, 0.239, 0.7097], ["O", 0.3025, 0.1504, 0.9651], ["P", 0.4697, 0.6116, 0.8071], ["O", 0.0175, 0.2145, 0.8261], ["O", 0.9091, 0.366, 0.8188], ["O", 0.8191, 0.4278, 0.6631], ["O", 0.1676, 0.6738, 0.6535], ["O", 0.7164, 0.5999, 0.7747], ["O", 0.8245, 0.1974, 0.6124], ["P", 0.1067, 0.4988, 0.698], ["O", 0.9957, 0.4706, 0.967], ["O", 0.6661, 0.8127, 0.6092], ["O", 0.499, 0.3625, 0.6507], ["O", 0.6537, 0.679, 0.6544], ["O", 0.7069, 0.8203, 0.8656], ["P", 0.7436, 0.7609, 0.7812], ["O", 0.9963, 0.0791, 0.8722], ["P", 0.305, 0.5933, 0.8553], ["O", 0.4299, 0.5749, 0.839], ["O", 0.2757, 0.5054, 0.8821], ["O", 0.3645, 0.1613, 0.7399], ["P", 0.8885, 0.3021, 0.7869], ["O", 0.1971, 0.1327, 0.6489], ["P", 0.6557, 0.8435, 0.9328], ["P", 0.8504, 0.5263, 0.6888], ["O", 0.1803, 0.2129, 0.9268], ["Sc", 0.1314, 0.3, 0.8927], ["O", 0.6698, 0.4791, 0.9214], ["O", 0.9229, 0.7724, 0.8434], ["O", 0.7983, 0.6734, 0.6102], ["P", 0.3577, 0.1992, 0.7078], ["O", 0.603, 0.1675, 0.7396], ["O", 0.0267, 0.5247, 0.61], ["O", 0.2305, 0.2621, 0.8547], ["O", 0.4312, 0.0593, 0.7824], ["O", 0.0312, 0.0214, 0.9643], ["P", 0.0192, 0.8595, 0.8167], ["P", 0.2523, 0.973, 0.8981], ["O", 0.6575, 0.3609, 0.6092], ["O", 0.4897, 0.0034, 0.9667], ["O", 0.5452, 0.8806, 0.9256], ["Sc", 0.8521, 0.2559, 0.6563], ["O", 0.2968, 0.6611, 0.6095], ["P", 0.0024, 0.3384, 0.9543], ["P", 0.0569, 0.482, 0.7563], ["O", 0.3407, 0.6682, 0.9656], ["O", 0.8871, 0.4231, 0.7675], ["P", 0.4669, 0.9966, 0.6426], ["O", 0.0165, 0.0143, 0.6106], ["P", 0.9827, 0.7489, 0.8723], ["O", 0.5071, 0.2162, 0.6963], ["O", 0.2864, 0.8579, 0.9061], ["O", 0.3153, 0.9833, 0.6488], ["O", 0.9627, 0.1347, 0.6509], ["P", 0.1617, 0.6638, 0.6234], ["P", 0.5553, 0.4702, 0.7685], ["P", 0.0187, 0.354, 0.8388], ["O", 0.0116, 0.3404, 0.9236], ["P", 0.0753, 0.1434, 0.6321], ["O", 0.7532, 0.4015, 0.7145], ["O", 0.8995, 0.8362, 0.7948], ["O", 0.3904, 0.1879, 0.6091], ["O", 0.1799, 0.822, 0.9664], ["O", 0.6406, 0.7279, 0.8079], ["O", 0.6352, 0.7052, 0.9159], ["O", 0.1532, 0.2856, 0.6131], ["O", 0.7174, 0.17, 0.6923], ["O", 0.5716, 0.3308, 0.7726], ["P", 0.0859, 0.1397, 0.846], ["O", 0.1519, 0.9691, 0.9256], ["O", 0.3808, 0.6478, 0.7901], ["O", 0.8653, 0.1987, 0.9662], ["O", 0.1564, 0.7956, 0.6085], ["O", 0.1257, 0.8998, 0.8749], ["O", 0.8057, 0.9407, 0.9164], ["O", 0.261, 0.5941, 0.6999], ["O", 0.0098, 0.577, 0.6992], ["O", 0.9797, 0.3292, 0.8689], ["O", 0.4658, 0.9667, 0.6102], ["O", 0.1265, 0.8234, 0.8082], ["O", 0.1673, 0.4912, 0.8337], ["O", 0.5163, 0.9214, 0.6605], ["P", 0.6614, 0.6761, 0.6245], ["P", 0.5251, 0.2819, 0.6296], ["O", 0.0404, 0.4043, 0.7275], ["O", 0.8787, 0.7654, 0.8949], ["O", 0.6677, 0.3552, 0.9667], ["O", 0.1377, 0.341, 0.9682], ["O", 0.1519, 0.6354, 0.7591], ["P", 0.7591, 0.8089, 0.8928], ["P", 0.6678, 0.4882, 0.9515], ["P", 0.1691, 0.0938, 0.9446], ["O", 0.7757, 0.1528, 0.7846], ["O", 0.8138, 0.6387, 0.6913], ["O", 0.7305, 0.8403, 0.7581], ["O", 0.3575, 0.1212, 0.891], ["O", 0.3148, 0.3033, 0.7009], ["O", 0.0457, 0.8644, 0.6614], ["P", 0.486, 0.1682, 0.7609], ["O", 0.2467, 0.0415, 0.6947], ["O", 0.0547, 0.3595, 0.7775], ["O", 0.5681, 0.1686, 0.6425], ["Sc", 0.3479, 0.8336, 0.9442], ["O", 0.5259, 0.5421, 0.6087], ["O", 0.5319, 0.4927, 0.9653], ["O", 0.4757, 0.4692, 0.7971], ["O", 0.3345, 0.7411, 0.8558], ["O", 0.9862, 0.6166, 0.8761], ["O", 0.6837, 0.8343, 0.9644]]}, "definitions": "The barrier for holes is the channel's valence edge less the insulator's, and that for electrons is the insulator's conduction edge less the channel's. By our own rule, the glass's valence edge passes over one filled level for every 20 anions, which in oxides usually puts it 0.2 to 0.7 eV under the highest, and with nitrogen can put it further. Its conduction edge passes over up to as many empty levels that are spread over fewer than ten atoms.", "run_times": ["r²SCAN and HSE06 on the channel's crystal (8 atoms): 8 s on 16 vCPUs (Intel Xeon).", "melt, quench and vibrations of the glass with PET-MAD, 6 runs (109 atoms): 1,900 to 3,343 s each on 4 vCPUs (AMD EPYC).", "r²SCAN relaxation of the glass in the DFT code, 5 runs (109 atoms): 352 to 1,828 s each on 16 vCPUs (AMD EPYC, Intel Xeon).", "levels of the glass in the DFT code, once with HSE06 and twice with dielectric-dependent PBE0, 5 runs (109 atoms): 217 to 313 s each on 16 vCPUs (AMD EPYC).", "r²SCAN relaxation of the glass in the DFT code, with no result: 1,020 s on 16 vCPUs (AMD EPYC).", "melt and quench of the insulator on the channel with PET-MAD, 10 runs (282 atoms): 973 to 2,030 s each on 16 vCPUs (AMD EPYC, Intel Xeon).", "r²SCAN relaxation of the stack in the DFT code, 10 runs (378 atoms): 335 to 942 s each on 16 vCPUs (AMD EPYC, Intel Xeon)."]}